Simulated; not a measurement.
{"formula": "Yb", "space_group": "Fm-3m", "property": "sound speeds, the Debye temperature, and rough estimates of the thermal conductivity", "method": {"name": "Christoffel's equation for sound, starting from the crystal as relaxed in PBE+D3", "program": "dft", "run_in": "PBE+D3", "by_quantity": ["Debye temperature, longitudinal speed of sound, transverse speed of sound: PBE+D3, from the elastic constants"], "in_general": "The elastic constants, from strained cells in the ground state's own method, give the speeds and the Debye temperature. Cahill's model gives the conductivity of a glass, and Slack's formula a rough one for the crystal, with no scattering calculated and the anharmonicity guessed from Poisson's ratio. In our test on 51 measured crystals, with r²SCAN's elastic constants, Slack's was typically off by a factor of 2.6, either way. The ground state's own program gives the stresses. Our own scripts fit the elastic constants to them, and apply the published formulas."}, "structure": {"cell": {"a": 5.091}, "sites": [["Yb", "4a", 0, 0, 0]], "relaxed_in": "PBE+D3", "starting_structure": "a measured one from the Crystallography Open Database"}, "values": {"longitudinal_sound_speed_of_a_polycrystal_in_km/s": 2.1, "shear_sound_speed_of_a_polycrystal_in_km/s": 1.2, "Debye_mean_of_the_sound_speeds_in_km/s": 1.19, "highest_sound_speed_in_any_direction_in_km/s": 2.64, "lowest_sound_speed_in_any_direction_in_km/s": 0.58, "acoustic_impedance_of_a_polycrystal_in_MRayl": 18.3, "Debye_temperature_from_the_elastic_constants_in_K": 110, "least_lattice_thermal_conductivity_at_300_K_by_Cahill's_model_in_W/(m_K)": 0.24, "lattice_thermal_conductivity_at_300_K_by_Slack's_formula_in_W/(m_K)": null}, "notes_on_the_results": {"notes": ["Sound, from the elastic constants by the DFT code's PBE+D3: in a polycrystal 2.10 km/s lengthwise and 1.20 in shear, from a bulk modulus of 21.7 GPa, a shear modulus of 12.5 GPa and a density of 8.71 g/cm³. Its acoustic impedance is 18.3 MRayl.", "The three waves' speeds in km/s are 1.83, 1.83 and 1.71 along a. Over all directions they range from 0.58 to 2.64.", "Debye temperature: 110 K, from a mean speed of 1.19 km/s, which is over the single crystal's directions and weights the slowest waves most.", "Cahill's model gives 0.24 W/(m K) at 300 K for the conductivity that its lattice would have as a glass, which is roughly the least that it could have.", "In PBE+D3 it is a metal, whose electrons carry and scatter heat, so Slack's estimate is left out."]}, "run_times": {"this_calculation": ["PBE+D3 relaxation in a fixed cell for the elastic constants, 2 runs (1 atom, 23×23×23 k-mesh, 1 step): 18 to 22 s each on 4 vCPUs (AMD EPYC)."]}}